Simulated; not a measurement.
{"formula": "C18H20N2O4S2", "space_group": "P-1", "property": "band gap under pressure", "method": {"name": "r²SCAN+rVV10, from cells of slightly less and more volume with the shape and atoms relaxed, at 0 K", "program": "dft", "known_error": "In our tests of r²SCAN on nine mostly stiff crystals without moments, the gap's dE/d ln V was on average 1.0 eV from the measured one and its dE/dP 7 meV per GPa, though a soft crystal's error per GPa can be many times that."}, "notes": ["Its molecules, chains or layers are only weakly bound to one another, so the modulus, and any slope per GPa, is rough.", "The remaining notes are on the crystal's structure and ground state.", "In a crystal of molecules, the gap in r²SCAN+rVV10 was typically 35 to 45% narrower than by G₀W₀ in our tests."], "structure": {"cell": {"a": 6.837, "b": 7.888, "c": 8.526, "alpha": 90.67, "beta": 68.83, "gamma": 88.21}, "sites": [["C", "2i", 0.0276, 0.066, 0.1738], ["C", "2i", 0.0696, 0.18, 0.6568], ["C", "2i", 0.116, 0.057, 0.7555], ["C", "2i", 0.1165, 0.8192, 0.3741], ["C", "2i", 0.1711, 0.5016, 0.7315], ["C", "2i", 0.2181, 0.0653, 0.2001], ["C", "2i", 0.2593, 0.943, 0.3024], ["C", "2i", 0.3789, 0.1874, 0.1206], ["C", "2i", 0.4678, 0.5871, 0.0446], ["H", "2i", -0.0036, 0.1619, 0.0952], ["H", "2i", 0.0115, 0.5457, 0.7492], ["H", "2i", 0.1503, 0.7226, 0.4508], ["H", "2i", 0.1819, 0.4475, 0.8456], ["H", "2i", 0.2619, 0.0605, 0.7781], ["H", "2i", 0.2816, 0.6027, 0.6849], ["H", "2i", 0.3241, 0.6358, 0.0276], ["H", "2i", 0.4042, 0.943, 0.3266], ["H", "2i", 0.4321, 0.5718, 0.1793], ["H", "2i", 0.5212, 0.1752, 0.1522], ["O", "2i", 0.2177, 0.405, 0.4244], ["O", "2i", 0.4572, 0.2762, 0.5542], ["N", "2i", 0.3606, 0.2997, 0.0206], ["S", "2i", 0.2495, 0.3415, 0.5721]], "relaxed_in": "r²SCAN+rVV10", "starting_structure": "a measured one from the Crystallography Open Database"}, "values": {"gap_slope_with_pressure_meV_per_GPa": -136, "gap_slope_with_log_volume_eV": 1.74, "least_direct_gap_slope_with_log_volume_eV": 1.19, "hydrostatic_bulk_modulus_GPa": 12.8}, "ground_state": {"method": "r²SCAN+rVV10", "program": "dft", "energy_above_hull_meV_per_atom": 231, "band_gap_eV": 3.16, "magnetic_order": "none"}, "notes_on_the_results": {"notes": ["With 2% less and more volume (steps of 0.02 in ln V), and the shape and atoms relaxed, the pressure changes by +0.28 and −0.23 GPa, which is a bulk modulus of 12.8 GPa. Each 1% of volume changes a by 0.38%, b by 0.20% and c by 0.40%, and the angles too.", "The r²SCAN+rVV10 gap changes by −36 meV when squeezed and by +34 meV when stretched, so dE/d ln V is 1.74 eV and dE/dP is −136.0 meV per GPa.", "The least direct gap changes by −24 meV when squeezed and by +23 meV when stretched, so its dE/d ln V is 1.19 eV and its dE/dP is −93.1 meV per GPa.", "The remaining notes are on the crystal's structure and ground state.", "Its volume ends 7% smaller than in the measured structure from which it began. The calculation leaves out thermal and zero-point expansion."]}, "run_times": {"this_property": ["r²SCAN+rVV10 relaxation in a fixed cell, 11 runs (46 atoms, 120 k-points): from 31 s (1 step) to 3.4 min (12 steps) on 16 vCPUs, summing to 20 min.", "r²SCAN+rVV10 single point with band energies, 3 runs (46 atoms, 24 k-points, bands at 51 k-points): 12 to 17 s each on 16 vCPUs (Intel Xeon), summing to 42 s.", "Together these used 5.4 vCPU-hours."]}}